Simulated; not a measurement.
{"formula": "CuF2", "space_group": "Pbcn", "property": "relaxed structure and formation energy", "method": {"name": "r²SCAN", "program": "dft", "known_error": "On oxides and halides in our tests, it missed measured formation enthalpies by 0.07 eV per atom and volumes by 1% on average. Its competing phases and elements may have used any of our builds. Put on one zero, their energies agreed within 0.13 meV per atom in nine of ten, but about one magnetic run in fifty ended in another state."}, "notes": ["The hull is built from a list of measured and predicted phases of these elements, in the same method. Most of those were relaxed by a learned potential and then loosely by DFT, which in a few left the potential's cell as it was.", "In our tests the cohesive energies of 22 transition metals missed by 0.4 eV per atom on average, and a compound carries its elements' errors in proportion.", "The formation energy is relative to fcc Cu and F₂ molecules.", "r²SCAN can choose the wrong magnetic order, or give one to a crystal that really has none."], "caution": "Some of these results are doubtful; see the notes after them.", "structure": {"cell": {"a": 4.493, "b": 5.35, "c": 5.671}, "sites": [["Cu", "4c", 0, 0.1559, 0.25], ["F", "8d", 0.2433, 0.1006, 0.615]], "relaxed_in": "r²SCAN", "before_relaxation": {"source": "a calculated one from the Open Quantum Materials Database", "space_group": "Pbcn", "cell": {"a": 4.557, "b": 5.519, "c": 5.108}, "sites": [["Cu", "4c", 0, 0.1495, 0.25], ["F", "8d", 0.2422, 0.1119, 0.5949]]}}, "values": {"formation_energy_eV_per_atom": -1.826, "energy_above_hull_meV_per_atom": 7, "cohesive_energy_eV_per_atom": 3.71, "band_gap_eV": 1.47, "gap_is_direct": false, "least_direct_gap_eV": 1.53, "density_g_per_cm3": 4.95, "volume_Å3_per_atom": 11.36, "magnetic_order": "antiferromagnetic", "kind_of_order_is_decided_in_this_method": true, "net_moment_μB_per_formula_unit": 0.0, "dimensions_of_bonding": 3, "is_polar": false, "nearest_neighbours_Å": {"Cu–F": 1.9}, "neighbours": {"Cu": "6 F (2 at 1.90, 2 at 1.91 and 2 at 2.36 Å) [CuF₆ octahedron, uneven bonds, angles 80 to 99°]", "F": "3 Cu (1 at 1.90, 1 at 1.91 and 1 at 2.36 Å, the nearest two 133° apart)"}, "shortest_distances_of_other_pairs_Å": {"Cu–Cu": 3.29}, "lowest_mixture_of_other_formulas": [{"formula": "Cu2F5", "space_group": "P-1", "share_of_atoms": 0.583, "formation_energy_eV_per_atom": -1.718, "structure_is_by_analogy": true}, {"formula": "Cu2F3", "space_group": "C2/c", "share_of_atoms": 0.417, "formation_energy_eV_per_atom": -1.536, "structure_is_by_analogy": true}], "energy_above_that_mixture_meV_per_atom": -183}, "measured": ["Measured on CuF2 (P21/c): cohesive energy 3.55 eV per atom (heats of formation).", "Measured on CuF2 (P21/c): density 4.85 g/cm³.", "Measured on CuF2 (monoclinic, P21/c): formation enthalpy -538.9 kJ/mol (298 K).", "Measured on CuF2 (monoclinic, P21/c): formation enthalpy -1.862 eV/atom (298 K).", "Measured on CuF2 (P21/c): formation enthalpy -539 kJ/mol (298 K).", "Measured on CuF2 (P21/c): volume 11.57 Å³/atom (diffraction).", "Measured on CuF2 (P21/c): volume 11.45 Å³/atom (diffraction)."], "notes_on_the_results": {"notes": ["DFT reaches this structure both by itself and after a learned potential has taken the relaxation's first steps. No distortion of lower symmetry was looked for, except any that an order of spins or orbitals brings, so the crystal may be unstable against one.", "Through its 6 F, Cu shares edges with 2 Cu, and corners with 8 Cu (Cu–F–Cu 123 to 133°).", "The strongest bonds, judged by their lengths, form a three-dimensional network, which would be layers without the Cu–F bonds of 2.36 Å or more.", "The crystal lies 7 meV per atom above another structure of this formula, a measured one (COD 1533167) in space group P2_1/c. That structure has a formation energy of −1.833 eV per atom and 11.4 Å³ per atom, and is listed with 6 atoms in its primitive cell. On its own mesh of k-points, that structure's gap is 1.3 eV in r²SCAN (a full calculation may find another magnetic order, and a gap that differs by about 1 eV).", "The band gap is indirect, from Γ to a point near k = (0.23, 0.5, 0). The least direct gap lies at a point near k = (0.19, 0.5, 0). Here k is in the reciprocal axes of the conventional cell.", "Without a U, the gap in r²SCAN of a compound with moments on an open d shell can be several times too narrow."]}, "run_times": {"relaxation_and_ground_state": ["The learned potential PET-MAD, first guess at the structure, which DFT may not use (12 atoms): 11 s on 4 vCPUs (AMD EPYC).", "r²SCAN single point, 19 runs: from 7 s (12 atoms, 96 k-points, light settings) to 23 s (12 atoms, 300 k-points, spin-polarised) on 4 vCPUs (AMD EPYC), summing to 4.3 min.", "r²SCAN single point, 10 runs (spin-polarised): from 7 s (24 atoms, 48 k-points, light settings) to 11 s (24 atoms, 4×4×4 k-mesh, light settings) on 16 vCPUs (AMD EPYC), summing to 89 s.", "r²SCAN relaxation, 6 runs (12 atoms, spin-polarised): from 6 s (72 k-points, 2 steps) to 15 s (300 k-points, 2 steps) on 16 vCPUs (AMD EPYC), summing to 68 s.", "r²SCAN single point with band energies, 3 runs (12 atoms, 300 k-points, spin-polarised): from 11 s (bands at 8 k-points) to 16 s (bands at 85 k-points) on 16 vCPUs (AMD EPYC), summing to 40 s.", "Together these used 71 vCPU-minutes."]}}